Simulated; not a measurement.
{"formula": "Co2RuGa3", "space_group": "P4/mmm", "property": "pair of antisites", "of": {"defect": "Co and Ru on each other's sites", "charge": 0}, "method": {"name": "r²SCAN supercell, relaxed in a fixed cell", "program": "dft", "known_error": "It wasn't checked against measurement; in our tests larger cells changed it by up to 0.52 eV, and may change it by more where the two atoms aren't neighbours or leave their sites."}, "notes": ["Two nearby atoms of unlike elements, from among Co, Ga and Ru, were exchanged in an antiferromagnetic supercell of 72 atoms that repeats every 10.4 Å, and all atoms were relaxed in the fixed cell.", "An element's sites are numbered in the order in which the structure lists them.", "The remaining notes are on the crystal's structure and ground state.", "r²SCAN puts the magnetic metals Cr, Fe and Co too low in energy beside many of their compounds, so one that has been made can seem unstable, most of all where that element is among its competing phases.", "r²SCAN can give a metal moments that are too large, or that the real one lacks, and can choose the wrong order."], "caution": "Some of these results are doubtful; see the notes after them.", "values": {"energy_to_exchange_two_nearby_atoms_eV": -0.07}, "structure": {"cell": {"a": 2.935, "c": 8.608}, "sites": [["Co", "2g", 0, 0, 0.3404], ["Ru", "1a", 0, 0, 0], ["Ga", "1d", 0.5, 0.5, 0.5], ["Ga", "2h", 0.5, 0.5, 0.1749]], "relaxed_in": "r²SCAN", "starting_structure": "a calculated one from the Alexandria database"}, "ground_state": {"method": "r²SCAN", "program": "dft", "energy_above_hull_meV_per_atom": 51, "magnetic_order": "antiferromagnetic"}, "notes_on_the_results": {"notes": ["The cheapest pair is Co–Ru (2.93 Å), whose exchange takes −0.07 eV. Since that is below zero, the crystal is lower with some atoms exchanged than in this order.", "The mean distance to the atoms that were nearest to each site goes from 2.53 to 2.56 Å with Ru on Co's site (1 Co and 8 Ga, which end at 2.53 to 2.81 Å) and from 2.56 to 2.54 Å with Co on Ru's site (8 Ga).", "The exchanged atoms' moments: Co +0.6 μB, against +0.9 on its own site. Each is counted in a sphere whose size follows the atom's shortest bond, so part of a change can come from that. It has a net moment of 0.08 μB.", "A learned potential (PET-OMat) gave DFT its first guess, and found no other low minimum by pushing the atoms around this pair, leaving aside any in which it goes back. Further pairs were relaxed only with that potential, which puts Co–Ga2 (2.52 Å), Co–Ga1 (2.49 Å), Ga2–Ru (2.56 Å) and Ga1–Ru (4.78 Å) higher, though it can misrank them.", "The remaining notes are on the crystal's structure and ground state.", "In its magnetic order, a distortion strains the crystal by up to 1.2%, which is averaged out in the structure that is given."]}, "run_times": {"this_property": ["The learned potential PET-OMat, relaxations of a supercell with an antisite pair (72 atoms, 5 defect positions): 24 s on 16 vCPUs (AMD EPYC).", "r²SCAN relaxation in a fixed cell, 2 runs (72 atoms, 3×3×3 k-mesh, spin-polarised): 87 s (4 steps) and 6.8 min (3 steps) on 16 vCPUs.", "r²SCAN single point, 5 runs (spin-polarised): from 57 s (12 atoms, 1,152 k-points) to 18 min (72 atoms, 192 k-points) on 16 vCPUs, summing to 26 min.", "r²SCAN single point (12 atoms, 162 k-points, spin-polarised): 61 s on 4 vCPUs (Intel Xeon).", "Together these used 9.2 vCPU-hours.", "Its runs, timed or not, include those on the perfect crystal."]}}